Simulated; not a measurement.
{"formula": "Cd3As2", "space_group": "P4_2/nmc", "property": "orbital make-up of the electronic states", "method": {"name": "r²SCAN+rVV10, with Löwdin's projections of the states", "program": "our DFT code", "known_error": "In our tests on 61 crystals, our DFT code and VASP agreed within 0.05 eV on a centre and 1 point on a share nine times in ten, but another choice of orbitals often changes a share by 10 to 60% of itself, and typically moves a centre by 0.1 eV, or by 0.3 for an early metal's d and 0.7 for a metal's p."}, "notes": ["Our DFT code projects the states on free atoms' orbitals, made orthogonal by Löwdin's method, and our own script averages over energy, so counts and shares are approximate.", "A shell's centre is the mean energy of the middle 80% of its filled states, over all its element's atoms, and its marks are the means around their 10% and 90% points. Its count includes its share of the bonds, so a formally empty shell has one too.", "In our tests against measurement (in arXiv:1505.05245 and arXiv:2007.11150), r²SCAN put the d states of Zn and Cd 1.6 to 3.2 eV too high.", "Energies are from the Fermi level, and states are counted down to −17 eV. A shell may have gaps between its marks, so its centre is a mean and needn't be a level. Weight in a distant band can pull a mark far out, and the centre too.", "Densities of states are of both spins, and are converged to about 5%, except beside narrow peaks and in dips. Those at the Fermi level are averaged over about 0.1 eV, so beside a steep edge they take in its tail.", "The rest of the states lies in shells that aren't named, such as most elements' outer s, or in no orbital, as between the atoms. Most metals' empty p shells aren't projected on, so their neighbours' counts and shares take in part of that weight."], "caution": "The crystal's structure or ground state is in some doubt; see the notes after the results.", "values": {"filled_shells": {"Cd 4d": {"electrons_per_atom": 10.0, "centre_eV": -8.96, "lower_mark_eV": -9.2, "upper_mark_eV": -8.5}, "As 4s": {"electrons_per_atom": 1.8, "centre_eV": -10.91, "lower_mark_eV": -11.8, "upper_mark_eV": -6.1}, "As 4p": {"electrons_per_atom": 4.6, "centre_eV": -2.58, "lower_mark_eV": -5.7, "upper_mark_eV": -0.9}}, "states_at_the_fermi_level_per_eV_per_atom": 0.003, "mean_states_per_eV_per_atom_in_ranges_from_the_fermi_level": {"−1.5 to 0 eV": 0.39, "−0.3 to 0 eV": 0.1, "0 to 0.3 eV": 0.001, "0 to 1.5 eV": 0.12}, "shares_at_the_fermi_level_percent": {"As 4p": 91, "Cd 4d": 5, "the rest": 4}, "states_at_the_fermi_level_per_eV_per_atom_of_its_element": {"Cd 4d": 0.0, "As 4s": 0.0, "As 4p": 0.007}}, "structure": {"origin_choice": 2, "cell": {"a": 8.999, "c": 12.628}, "sites": [["Cd", "8g", 0.25, 0.0336, 0.1299], ["Cd", "8g", 0.25, 0.508, 0.397], ["Cd", "8g", 0.25, 0.529, 0.8526], ["As", "4c", 0.75, 0.25, 0.0089], ["As", "4d", 0.25, 0.25, 0.4903], ["As", "8f", 0.0074, 0.9926, 0.25]], "relaxed_in": "r²SCAN+rVV10", "starting_structure": "a calculated one from the Materials Project"}, "ground_state": {"method": "r²SCAN+rVV10", "program": "our DFT code", "energy_above_hull_meV_per_atom": 0, "magnetic_order": "none"}, "notes_on_the_results": {"notes": ["Within 1.5 eV of the Fermi level the density of states, per eV and atom and averaged over about 0.1 eV, is highest (0.65) at −1.40 eV. Unaveraged, it is under 0.002, as in a gap or a very light band, from about +0.02 to +0.32 eV.", "The remaining notes are on the crystal's structure and ground state.", "The ground state's bands, in r²SCAN+rVV10, touch or overlap only slightly, and that functional can close a real gap."]}, "run_times": {"this_property": ["Our DFT code, r²SCAN+rVV10 single point with density of states (40 atoms, 48 k-points, 384-point k-mesh for the density of states): 8.3 min on 16 vCPUs (Intel Xeon)."]}}